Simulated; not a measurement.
{"formula": "PtGeS", "space_group": "Pca2_1", "property": "refractive index and optical absorption", "method": {"name": "r²SCAN by independent particles, moved to HSE06's gap, without excitons, local fields, phonons or spin–orbit coupling", "program": "dft", "known_error": "In our tests on 54 crystals with direct gaps over 1.2 eV, it missed the refractive index measured below the gap by 3% on average, while Abbe numbers were about a quarter too high, and absorption near the edge was often only half the measured."}, "notes": ["If p, d or f levels of Pt form a band edge, spin–orbit coupling mixes them, which can brighten a weak or forbidden transition, though not one that parity forbids.", "The onsets share the error of HSE06's gap. In our tests on nine compounds of Pd, Pt or Ir without moments, none an oxide, fluoride or chloride, HSE06 missed the measured gap by 0.3 eV on average, either way.", "Coordinates of k are in the reciprocal axes of the conventional cell."], "caution": "Some of these results are doubtful; see the notes after them.", "values": {"refractive_index_at_long_wavelengths": 3.84, "electronic_permittivity": 14.8, "refractive_index_at_589_nm": 5.03, "refractive_index_at_589_nm_by_polarisation": {"along a": 5.09, "along b": 4.92, "along c": 5.08}, "birefringence_at_long_wavelengths": 0.027, "birefringence_at_589_nm": 0.169, "abbe_number": null, "onset_of_direct_absorption_at_1_per_μm_eV": 1.96, "onset_above_band_gap_eV": 0.58, "onset_of_direct_absorption_at_10_per_μm_eV": 2.11, "direct_absorption_at_589_nm_per_μm": 9.8, "efficiency_of_an_ideal_solar_cell_0.5_μm_thick_by_direct_absorption_percent": 15.1}, "structure": {"cell": {"a": 5.896, "b": 5.936, "c": 5.868}, "sites": [["Pt", "4a", 0.003, 0.2498, 0], ["Ge", "4a", 0.1132, 0.1317, 0.3864], ["S", "4a", 0.1136, 0.637, 0.1109]], "relaxed_in": "r²SCAN", "starting_structure": "a calculated one from the Materials Project"}, "ground_state": {"method": "r²SCAN", "program": "dft", "energy_above_hull_meV_per_atom": 0, "magnetic_order": "none"}, "notes_on_the_results": {"notes": ["Every transition is moved up by 0.36 eV, which makes the least direct gap 1.96 eV, as in HSE06. The band gap in HSE06 is 1.38 eV, and without phonons nothing is absorbed between the two.", "The transition across r²SCAN's least direct gap, at a point near k = (0.37, 0.43, 0.31), is weak: its Kane energy 2|p|²/m is 0.77 eV, as a mean over polarisations (0.87 along a, 1.1 along b and 0.30 along c). The first transition at that point whose mean Kane energy is 1 eV or more lies 0.24 eV higher.", "Up to 9 eV, the mean ε₂, smoothed, has a peak of 24 at 3.3 eV.", "Light of 589 nm lies above the direct gap, so the index there is the real part of a complex one, which we haven't tested and which can change fast with the wavelength. The mean index rises by 0.3439 from 656 to 486 nm, for an Abbe number of 11.7, which doesn't count, since the crystal absorbs at or near those wavelengths.", "Sunlight (AM1.5G) offers 33.7 mA/cm² above the band gap of 1.38 eV, of which a film 500 nm thick on a mirror, with no reflection at its front, absorbs 15.4 by direct transitions. With only the radiative loss of a perfect absorber with that gap, a film's efficiency would be 15.1%. With so indirect a gap a real film also absorbs with a phonon's help, as silicon does, and could be far more efficient.", "The remaining notes are on the crystal's structure and ground state.", "At its size, the gap in r²SCAN is typically 20 to 40% too narrow, by our tests, and can be under half the real one."]}, "run_times": {"this_property": ["HSE06 single point with band energies, 2 runs (12 atoms, 5×5×5 k-mesh): 36 s (bands at 1 k-point) and 64 s (bands at 4 k-points) on 16 vCPUs (AMD EPYC).", "r²SCAN single point with independent-particle optics, 2 runs (12 atoms, 96 k-points): 20 s (1 k-point for the optics, 39 empty bands) and 6.3 min (62 empty bands) on 4 vCPUs (AMD EPYC).", "Together these used 53 vCPU-minutes."]}}